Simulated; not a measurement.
{"formula": "CoBe4Ga", "space_group": "F-43m", "property": "spin–orbit splittings at the band edges", "method": {"name": "r²SCAN with spin–orbit coupling", "program": "dft", "known_error": "In our tests on 11 semiconductors with no atom heavier than tellurium, r²SCAN's split-off energies were typically 5% under the measured ones (in Carrier and Wei, arXiv:cond-mat/0403409), while its gaps are usually too narrow, and its spin splittings have had only one test against measurement (Sakano et al., arXiv:1205.3005)."}, "notes": ["The bands, and so the gap, were made self-consistent with spin–orbit coupling, with no atom moved.", "Coordinates of k are in the reciprocal axes of the conventional cell.", "The remaining notes are on the crystal's structure and ground state.", "In an intermetallic compound, boride, carbide or silicide of a transition metal, the gap in r²SCAN can be too wide as well as too narrow."], "values": {"r²SCAN_gap_without_the_coupling_eV": 0.06, "r²SCAN_gap_with_the_coupling_eV": 0.06, "valence_top_at": "near k = (0.25, 0.25, 0)", "conduction_bottom_at": "X", "valence_spin_splitting_meV": 11, "conduction_spin_splitting_meV": 0, "conduction_spin_splitting_coefficient_α_eV_Å": "under 0.05"}, "structure": {"cell": {"a": 5.946}, "sites": [["Co", "4a", 0, 0, 0], ["Be", "16e", 0.626, 0.626, 0.626], ["Ga", "4c", 0.25, 0.25, 0.25]], "relaxed_in": "r²SCAN", "starting_structure": "a calculated one from the Open Quantum Materials Database"}, "ground_state": {"method": "r²SCAN", "program": "dft", "energy_above_hull_meV_per_atom": 0, "magnetic_order": "none"}, "notes_on_the_results": {"notes": ["Without the coupling, neither edge is a threefold level that lies clear of the other bands, so no split-off energy is given.", "Spins at the valence edge: the band's two branches lie 11 meV apart. The edge is a valley away from the k-points at which time reversal makes them meet, so it has no linear coefficient.", "Spins at the conduction edge: the band's two branches lie within 1 meV of each other. Near X they have no splitting that is linear in k, or one with a coefficient under 0.05 eV Å. The fit gives about 0.029, which is too small to be resolved here."]}, "run_times": {"this_property": ["r²SCAN+SOC single point with band energies (6 atoms, 7×7×7 k-mesh, with a search for the band edges over many further k-points): 10 s on 4 vCPUs (AMD EPYC)."]}}